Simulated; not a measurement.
{"formula": "Pt5Ga2Al", "space_group": "Pbam", "property": "optical response and colour of a metal", "method": {"name": "r²SCAN", "program": "dft", "known_error": "In our tests on 21 metals, its reflectance near 633 nm missed the measured one by 4 percentage points in the median, but by 19 to 28 in copper, TiN and AuAl₂, and in an earlier test by 38 in VN."}, "notes": ["The spectrum is that of independent particles, without local fields or spin–orbit coupling. The free electrons' damping isn't calculated, but taken as 0.1 eV. The transitions between bands are smeared by 0.1 eV, and their lifetimes, which would smooth peaks and dips, are left out.", "A reflectance is a flat surface's at normal incidence, and the colour is that of its mirror reflection in daylight. They and ε are means over polarisations. The film is free-standing and has that mean ε, and the sunlight is AM1.5G. The sphere is far smaller than the wavelength, and a value for a range is a mean over photon energy.", "The lowest plasmon is taken as the first energy at which ε₁ rises through zero with an ε₂ under 2, or under 5 if that zero is sharp. The strongest peak of energy loss can lie far higher. Over 8 eV ε₁ often grazes zero, so the plasmon can be many eV wide, and another zero could have counted. Its energy hasn't been tested against measurement."], "values": {"unscreened_plasma_energy_of_free_electrons_eV": 3.81, "least_unscreened_plasma_energy_over_polarisations_eV": 3.34, "polarisation_of_plasmon_and_onset": "along b", "lowest_plasmon_eV": 18.23, "interband_onset_eV": null, "reflectance_percent": {"450 nm": 53, "550 nm": 57, "633 nm": 63, "650 nm": 63}, "permittivity_at_633_nm": {"ε1": -6.0, "ε2": 26}, "interband_ε2": {"0.5 eV": 30, "0.75 eV": 31, "1 eV": 42, "1.25 eV": 46, "1.5 eV": 39, "2 eV": 24, "3 eV": 13, "5 eV": 7.6}, "plasmonic_quality_−ε1/ε2_at_633_nm": 0.24, "colour_CIELAB": {"L*": 81, "a*": 2, "b*": 5, "C*": 5}, "sunlight_absorbed_by_an_opaque_piece_percent": 40, "daylight_through_a_10_nm_film_percent": 22, "width_of_hyperbolic_range_eV": 0.0, "absorption_of_a_small_sphere_in_water_um2_per_um3": {"400 to 700 nm": 15, "700 to 1350 nm": 3.4}, "mean_interband_ε2_from_800_to_2500_nm": 38}, "structure": {"cell": {"a": 5.454, "b": 10.924, "c": 3.965}, "sites": [["Pt", "2a", 0, 0, 0], ["Pt", "4g", 0.0712, 0.2719, 0], ["Pt", "4h", 0.2083, 0.6066, 0.5], ["Ga", "4h", 0.179, 0.8599, 0.5], ["Al", "2c", 0, 0.5, 0]], "relaxed_in": "r²SCAN", "starting_structure": "a calculated one from the Alexandria database"}, "ground_state": {"method": "r²SCAN", "program": "dft", "energy_above_hull_meV_per_atom": 23, "magnetic_order": "none"}, "notes_on_the_results": {"notes": ["The free electrons' plasma energy is 3.81 eV (3.3 along a, 4.6 along b and 3.4 along c). The plasmon is given for light polarised along b, where the crystal conducts best. That polarisation's ε₁ first rises through zero at 4.03 eV, but with an ε₂ of 8.7 that is too damped to count as a plasmon. The lowest zero that is sharp, or has little loss, is the plasmon at 18.23 eV.", "Up to 8 eV, the mean ε₂ of the transitions between bands has a local peak of 46 at 1.2 eV. For light polarised along b, the ε₂ of the transitions between bands is already over 1 at 0.3 eV, the lowest energy that is looked at, so no onset is given. A clear window, in which it stays under 1 just above the plasmon, is looked for only where the plasmon lies under 5 eV.", "At 633 nm, depending on the polarisation, it reflects 59% along a, 66% along b and 63% along c, a contrast of 7 points.", "The absorption of a small sphere of it in water has no strong, clear peak between 0.5 and 5 eV, but rises to 51 μm² per μm³ by 5 eV. The sphere's plasmon needs ε₁ near −3.5 and a small ε₂.", "From 0.54 eV to 1.94 eV, ε₁ is negative for one polarisation and positive for another, and that is the widest of several such stretches. But to count as hyperbolic it has to be larger in size than ε₂ in both, and no such range is 0.05 eV wide. Within that stretch it comes nearest at 0.59 eV, where ε is 5.9 + 23i along a, −18 + 56i along b and 8.0 + 25i along c."]}, "run_times": {"this_property": ["r²SCAN single point with independent-particle optics (16 atoms, 252 k-points, 126-point k-mesh for the optics, 245 bands, k·p interpolation between the k-points): 3.6 min on 4 vCPUs (Intel Xeon)."]}}